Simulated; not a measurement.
{"formula": "VCrB4", "space_group": "I-4m2", "property": "electric field gradients and quadrupole couplings", "method": {"name": "r²SCAN", "program": "dft", "known_error": "In our tests on 74 crystals, none a known magnet or with a U, 83 quadrupole couplings lay typically 10% from the measured ones, but small ones can be far off, and in four salts with nearly degenerate d orbitals Fe's Mössbauer splittings were mostly 1.6 to 3 times too large."}, "notes": ["The gradients are for atoms at rest. Vzz is the tensor's principal value of largest size. A coupling is the size of eQVzz/h, for the isotope's tabulated quadrupole moment Q (Stone, IAEA, INDC(NDS)-0833, 2021). A site's number counts its element's sites in the structure's order.", "The remaining notes are on the crystal's structure and ground state.", "r²SCAN puts the magnetic metals Cr, Fe and Co too low in energy beside many of their compounds, so one that has been made can seem unstable, most of all where that element is among its competing phases.", "r²SCAN can give a metal moments that are too large, or that the real one lacks, and can choose the wrong order."], "caution": "Some of these results are doubtful; see the notes after them.", "structure": {"cell": {"a": 3.005, "c": 10.32}, "sites": [["V", "2a", 0, 0, 0], ["Cr", "2c", 0, 0.5, 0.25], ["B", "4e", 0, 0, 0.4165], ["B", "4f", 0, 0.5, 0.6674]], "relaxed_in": "r²SCAN", "starting_structure": "a calculated one from the Alexandria database"}, "values": {"sites": {"V": {"Vzz_1e21_V_per_m2": -1.31, "asymmetry": 0.0, "isotope": "51V", "quadrupole_coupling_size_MHz": 1.64, "highest_NQR_line_MHz": 0.352}, "Cr": {"Vzz_1e21_V_per_m2": -0.42, "asymmetry": 0.35, "isotope": "53Cr", "quadrupole_coupling_size_MHz": 1.51, "highest_NQR_line_MHz": 0.771}, "B1": {"Vzz_1e21_V_per_m2": 0.33, "asymmetry": 0.3, "Vzz_axis": "at right angles to c", "isotope": "11B", "quadrupole_coupling_size_MHz": 0.325, "highest_NQR_line_MHz": 0.165}, "B2": {"Vzz_1e21_V_per_m2": 0.43, "asymmetry": 0.59, "Vzz_axis": "at right angles to c", "isotope": "11B", "quadrupole_coupling_size_MHz": 0.421, "highest_NQR_line_MHz": 0.223}}}, "ground_state": {"method": "r²SCAN", "program": "dft", "energy_above_hull_meV_per_atom": 16, "magnetic_order": "antiferromagnetic", "kind_of_order_is_decided_in_this_method": false}, "notes_on_the_results": {"notes": ["By Löwdin's projections, B1's p orbital along the axis of Vzz holds 0.90 electrons, and the two across it 0.87 each on average; B2's p orbital along the axis of Vzz holds 0.89 electrons, and the two across it 0.88 each on average. These counts move charge from anions to cations, so they compare only between sites with like neighbours, and to about 0.03 electron. In our tests an imbalance of under 0.2 electron followed the gradient poorly.", "At V and Cr, a coarser mesh of k-points may change the gradient by up to a quarter, or by 0.04 × 10²¹ V/m² where it is small.", "The gradients are those of the magnetic state, whose order, uneven filling of the orbitals or slight distortion can give a site a gradient or an asymmetry that the structure's symmetry forbids. Where it makes a site's atoms differ, the largest is given. Vzz runs from −1.31 to −1.17 at V. An NQR line leaves out the hyperfine field of that order, which would split it.", "The remaining notes are on the crystal's structure and ground state.", "Another structure of this formula, one from the Materials Project in space group P6/mmm, lies 16 meV per atom below the crystal.", "The magnetic order is undecided, since the lowest states are too close to rank with confidence.", "In its magnetic order, a distortion shifts atoms by up to 0.01 Å, which is averaged out in the structure that is given."]}, "run_times": {"this_property": ["r²SCAN single point with electric field gradients, 2 runs (24 atoms, spin-polarised): 40 s (968 k-points) and 42 s (512 k-points) on 16 vCPUs.", "r²SCAN single point (24 atoms, 576 k-points, spin-polarised): 22 s on 16 vCPUs (AMD EPYC).", "Together these used 28 vCPU-minutes."]}}